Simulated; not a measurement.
{"formula": "BiIn3Se6", "space_group": "P2_1/m", "property": "orbital make-up of the electronic states", "method": {"name": "r²SCAN+rVV10, with Löwdin's projections of the states", "program": "our DFT code", "known_error": "In our tests on 61 crystals, our DFT code and VASP agreed within 0.05 eV on a centre and 1 point on a share nine times in ten, but another choice of orbitals often changes a share by 10 to 60% of itself, and typically moves a centre by 0.1 eV, or by 0.3 for an early metal's d and 0.7 for a metal's p."}, "notes": ["Our DFT code projects the states on free atoms' orbitals, made orthogonal by Löwdin's method, and our own script averages over energy, so counts and shares are approximate.", "A shell's centre is the mean energy of the middle 80% of its filled states, over all its element's atoms, and its marks are the means around their 10% and 90% points. Its count includes its share of the bonds, so a formally empty shell has one too.", "Energies are from the valence-band top, and states are counted down to −17 eV. A shell may have gaps between its marks, so its centre is a mean and needn't be a level. Weight in a distant band can pull a mark far out, and the centre too.", "The shares of the highest filled and the lowest empty state are means over any states that are degenerate with them. Those within 0.3 eV can differ, since a flatter band nearby can outweigh that state.", "The rest of the states lies in shells that aren't named, such as most elements' outer s, or in no orbital, as between the atoms.", "These states are calculated without spin–orbit coupling, which would split Bi 6p, In 5p and Se 4p.", "The remaining notes are on the crystal's structure and ground state.", "Without spin–orbit coupling, the gap in r²SCAN+rVV10 of a compound of Pb, Bi or Po can be far wider than the real one, as it is in PbTe and Bi₂Te₃.", "With spin–orbit coupling a gap in r²SCAN+rVV10 is usually too narrow, so it needn't be nearer the real one than the gap without."], "caution": "The crystal's structure or ground state is in some doubt; see the notes after the results.", "values": {"filled_shells": {"Bi 6s": {"electrons_per_atom": 1.9, "centre_eV": -10.08, "lower_mark_eV": -13.5, "upper_mark_eV": -3.9}, "Bi 6p": {"electrons_per_atom": 2.3, "centre_eV": null, "lower_mark_eV": null, "upper_mark_eV": -1.4}, "In 5s": {"electrons_per_atom": 1.0, "centre_eV": -5.54, "lower_mark_eV": -11.3, "upper_mark_eV": -3.3}, "In 5p": {"electrons_per_atom": 1.6, "centre_eV": null, "lower_mark_eV": null, "upper_mark_eV": -1.3}, "Se 4p": {"electrons_per_atom": 4.5, "centre_eV": -2.07, "lower_mark_eV": -4.9, "upper_mark_eV": -0.4}}, "shares_within_0.3_eV_of_the_valence_band_top_percent": {"Se 4p": 93, "Bi 6s": 2, "In 5p": 2, "Bi 6p": 1, "the rest": 2}, "shares_within_0.3_eV_of_the_conduction_band_bottom_percent": {"Se 4p": 33, "In 5s": 30, "Bi 6p": 16, "In 5p": 8, "Bi 6s": 1, "the rest": 11}, "shares_of_the_highest_filled_state_percent": {"Se 4p": 92, "Bi 6s": 2, "In 5p": 2, "Bi 6p": 2, "the rest": 3}, "shares_of_the_lowest_empty_state_percent": {"In 5s": 33, "Se 4p": 28, "Bi 6p": 16, "In 5p": 9, "Bi 6s": 1, "the rest": 13}}, "structure": {"cell": {"a": 13.11, "b": 4.032, "c": 13.149, "beta": 129.74}, "sites": [["Bi", "2e", 0.094, 0.25, 0.1842], ["In", "2e", 0.2736, 0.25, 0.9852], ["In", "2e", 0.4843, 0.25, 0.6125], ["In", "2e", 0.8822, 0.25, 0.3496], ["Se", "2e", 0.0244, 0.25, 0.7631], ["Se", "2e", 0.1506, 0.25, 0.5423], ["Se", "2e", 0.4872, 0.25, 0.2368], ["Se", "2e", 0.6632, 0.25, 0.5798], ["Se", "2e", 0.6634, 0.25, 0.099], ["Se", "2e", 0.8465, 0.25, 0.9381]], "relaxed_in": "r²SCAN+rVV10", "starting_structure": "a calculated one from the Alexandria database"}, "ground_state": {"method": "r²SCAN+rVV10", "program": "our DFT code", "energy_above_hull_meV_per_atom": 13, "magnetic_order": "none"}, "notes_on_the_results": {"notes": ["Part of Bi 6p lies far down, among the s bands, which pull its lower mark down to −10.5 eV, and can pull its centre too, which comes out at −3.64 eV, so neither is given as a value.", "Part of In 5p lies far down, among the s bands, which pull its lower mark down to −12.8 eV, and can pull its centre too, which comes out at −5.26 eV, so neither is given as a value.", "The remaining notes are on the crystal's structure and ground state.", "The crystal's relaxation moved far from the starting structure.", "The crystal's strongest bonds, judged by their lengths, formed chains before its relaxation, and now form a three-dimensional network.", "The ground state's band edges weren't searched for again with spin–orbit coupling, so its gap with that may be too wide."]}, "run_times": {"this_property": ["Our DFT code, r²SCAN+rVV10 single point with density of states (20 atoms, 54 k-points, 420-point k-mesh for the density of states): 84 s on 16 vCPUs (AMD EPYC)."]}}